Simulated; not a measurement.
{"formula": "BaP2O6", "space_group": "P2_1/c", "property": "large polarons", "method": {"name": "r²SCAN, by Fröhlich's model and Feynman's solution of it, from the band masses, the Born charges and the vibrations at Γ", "program": "dft", "known_error": "In our tests on six simple semiconductors and halides, the electrons' coupling lay within 20% of the value that follows from measurements in five (listed by Devreese, arXiv:cond-mat/0004497) and was half of it in CuCl (whose measured phonon we took from memory), and holes, edges of d or f bands and compounds of Pb, Bi or Po weren't tested."}, "notes": ["Masses are in electron masses, at the polar phonons' energy from each band edge, and α is the Fröhlich coupling. The model leaves out short-range forces, which can trap a carrier whatever its α.", "The remaining notes are on the crystal's structure and ground state.", "The gap in r²SCAN is typically 20 to 30% too narrow, by our tests."], "structure": {"cell": {"a": 7.539, "b": 6.932, "c": 11.783, "beta": 124.72}, "sites": [["Ba", "4e", 0.1805, 0.0967, 0.3236], ["P", "4e", 0.2069, 0.7045, 0.5781], ["P", "4e", 0.4565, 0.6068, 0.3363], ["O", "4e", 0.0648, 0.6836, 0.6281], ["O", "4e", 0.1134, 0.7255, 0.9357], ["O", "4e", 0.2901, 0.0302, 0.8174], ["O", "4e", 0.3171, 0.0029, 0.1021], ["O", "4e", 0.4069, 0.6591, 0.1849], ["O", "4e", 0.4985, 0.7087, 0.9128]], "relaxed_in": "r²SCAN", "starting_structure": "a measured one from the Crystallography Open Database"}, "values": {"electron_frohlich_coupling": 3.13, "electron_polaron_binding_meV": 157, "electron_polaron_mass_m_e": 0.99, "hole_frohlich_coupling": 13.8, "hole_polaron_binding_meV": null, "hole_polaron_mass_m_e": null, "mean_longitudinal_polar_phonon_meV": 48}, "ground_state": {"method": "r²SCAN", "program": "dft", "energy_above_hull_meV_per_atom": 0, "magnetic_order": "none"}, "notes_on_the_results": {"notes": ["ε∞ is 2.66 and ε₀ is 7.34, and 1/ε∞ − 1/ε₀, as a mean over directions, is 0.239. The longitudinal polar modes that screen most lie between 16 and 160 meV. One mean stands for them only roughly.", "Electrons, at Γ: the conductivity mass is 0.51, and α uses ⟨√m⟩² = 0.50. Summed over the polar modes, α is 3.13, and with a mean phonon of 48 meV the length √(ħ/2mω) is 12.6 Å. The polaron is bound by 157 meV, and its mass is 0.99.", "Holes, at Γ: the conductivity mass is 12, and α uses ⟨√m⟩² = 9.7. Summed over the polar modes, α is 13.80, and with a mean phonon of 48 meV the length √(ħ/2mω) is 2.9 Å. The polaron is bound by 1110 meV, and its mass is 7300. With the band's anisotropy, the coupling adds to the polaron's mass, to first order, as α = 15.61 would in a round band. By direction and band, the masses run from about 4.4 to 22 or more, so one mass stands for them only roughly. The polaron's binding and mass count as no value, since so strongly coupled a carrier may well trap itself and hop, which a large polaron's model doesn't describe. Many carriers would lie further from the edge than the band was followed, so the conductivity mass and the polaron's mass are rough.", "Each band within 0.12 eV of an edge is calculated out to 0.4 Å⁻¹ from it, and interpolated smoothly between the calculated directions. The conductivity mass is from the carriers' mean squared speed in those bands, by Boltzmann's weights. Their kT is set to two fifths of the phonons' energy, so that a parabolic band's current would be carried at that energy.", "For the coupling and the range of masses, a band is taken as a parabola in each direction, which understates α and the polaron's mass where it flattens further out. Where it doesn't reach the phonons' energy, the parabola is fitted where it comes nearest to that, and is rough. In the coupling, a split-off band counts by its Boltzmann factor at 300 K, or is left out if it's over 0.04 eV away and flat in some direction. A polaron's mass is the conductivity mass times the factor that Feynman's whole solution gives for the ellipsoid that best fits its band."]}, "run_times": {"this_property": ["r²SCAN DFPT Γ-point phonons, permittivity and Born charges with their ground state (36 atoms, 24 k-points, further k-points of its own for the field's response): 3.0 min on 16 vCPUs (Intel Xeon).", "r²SCAN single point with band energies (36 atoms, 24 k-points, bands at 105 k-points): 44 s on 16 vCPUs (Intel Xeon).", "Together these used 59 vCPU-minutes."]}}